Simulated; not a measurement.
{"material": "amorphous Si₆₁Ca₃₉ oxide", "nominal_atomic_percent": {"Ca": 14.94, "O": 61.69, "Si": 23.37}, "how_its_cells_were_made": "The learned potential PET-MAD-S 1.6 cooled 6 melts of about 100 atoms (starting temperature 3700 to 4300 K) at 82 to 94 K/ps, with its pressure corrected to DFT's, to 45% of their starting temperature, and then to 300 K in a few ps. VASP, in r²SCAN+rVV10 without spin, then relaxed each glass's atoms and volume at 0 K. Springs kept the hot anions from pairing. So fast a quench leaves more disorder than a real glass has, and the composition may really crystallise or unmix.", "cell": "Number 1 of 6. One cell's values scatter about the glass's.", "atoms_in_the_cell": {"Ca": 15, "O": 61, "Si": 23}, "structure": {"method": "A learned potential's quench, last relaxed in r²SCAN+rVV10 by our DFT code.", "cubic_cell_side_angstrom": 10.95, "positions_angstrom": {"Ca": [[8.9, 4.79, 5.34], [2.92, 6.82, 1.98], [7.18, 10.4, 0.17], [9.9, 1.25, 6.5], [3.21, 10.62, 7.01], [4.25, 4.88, 4.88], [3.23, 10.15, 0.73], [5.91, 1.98, 2.53], [0.73, 4.56, 0.01], [5.44, 8.19, 5.52], [1.37, 7.02, 5.86], [9.32, 6.8, 2.45], [7.04, 2.84, 8.48], [3.17, 5.03, 8.57], [1.33, 0.76, 9.32]], "O": [[9.72, 8.48, 4.25], [3.21, 8.21, 10.17], [5.89, 1.43, 6.89], [2.05, 5.7, 3.92], [2.0, 1.62, 7.23], [5.53, 4.32, 8.12], [0.65, 6.12, 1.73], [9.81, 3.08, 0.28], [9.29, 4.33, 8.36], [6.67, 0.8, 4.55], [2.07, 2.52, 4.78], [10.08, 1.51, 8.94], [0.38, 0.54, 4.63], [9.23, 8.81, 8.98], [7.38, 10.88, 2.29], [0.94, 4.56, 8.79], [5.33, 9.82, 7.16], [3.07, 4.88, 10.92], [0.15, 3.33, 6.56], [10.25, 10.03, 6.79], [7.34, 6.52, 1.64], [1.08, 10.22, 0.2], [1.99, 1.14, 2.52], [3.51, 0.46, 9.62], [1.18, 3.68, 2.32], [7.66, 3.25, 2.0], [5.01, 6.66, 9.05], [10.32, 5.08, 3.73], [5.5, 4.62, 1.11], [7.86, 10.69, 7.69], [9.63, 0.28, 0.33], [7.95, 6.61, 4.56], [2.4, 7.05, 7.88], [10.64, 10.12, 2.51], [7.87, 1.94, 10.55], [2.94, 10.91, 4.59], [7.18, 9.14, 4.33], [7.96, 2.69, 6.1], [0.68, 7.68, 9.76], [4.88, 7.1, 0.75], [4.78, 2.82, 10.28], [5.45, 6.26, 6.44], [4.94, 6.21, 3.13], [1.82, 9.63, 8.33], [6.06, 0.71, 9.21], [1.56, 2.3, 0.14], [5.79, 9.02, 10.17], [5.15, 0.62, 0.73], [8.21, 8.33, 6.57], [2.7, 4.25, 6.53], [9.47, 6.4, 10.12], [9.85, 8.64, 0.54], [3.65, 2.94, 1.71], [3.3, 8.45, 5.33], [3.0, 8.99, 2.66], [10.55, 5.87, 6.71], [7.72, 4.49, 10.38], [9.09, 10.88, 4.47], [5.63, 3.1, 4.69], [7.46, 6.16, 8.32], [1.01, 9.1, 4.5]], "Si": [[2.04, 8.18, 8.95], [5.82, 6.13, 1.77], [10.81, 4.6, 7.64], [8.97, 9.44, 7.49], [10.65, 10.07, 0.93], [4.22, 3.89, 0.47], [4.83, 7.78, 10.22], [2.6, 9.3, 4.17], [6.25, 0.02, 7.71], [6.55, 2.12, 5.53], [4.79, 1.16, 10.21], [8.16, 3.34, 0.54], [0.81, 5.13, 3.04], [1.82, 1.07, 4.14], [1.81, 2.94, 6.36], [2.05, 2.5, 1.63], [8.49, 5.42, 9.29], [9.52, 1.65, 10.4], [8.32, 8.09, 4.96], [7.63, 10.65, 3.82], [10.55, 10.0, 4.15], [10.08, 7.92, 10.02], [5.89, 5.85, 7.91]]}}, "density": {"method": "The volume that VASP's r²SCAN+rVV10 gave after the learned potential's quench.", "known_error": "It was 4% from the measured density (root mean square) in 45 oxide glasses and dense films.", "g_per_cm3": 2.81}, "thermal_conductivity": {"method": "Calculated by the harmonic theory of Allen and Feldman, in r²SCAN+rVV10 without spin, by our plane-wave PAW DFT code. That relaxed the cell's atoms again at its volume, to 0.003 eV/Å, and found its force constants by perturbation theory, at 500 eV and Γ. They were interpolated to 4×4×4 wavevectors, with the long-ranged forces of the Born charges. A mode's diffusivity sums its couplings to the others by the heat flux, and we gave that sum's delta function a Gaussian's standard deviation of 1.3 meV, which is four spacings of the lower half of the modes. The modes have Bose–Einstein statistics, and the structure is frozen at every temperature. Anharmonicity, the long free paths of sound waves, any electrons' heat and a film's interfaces are left out.", "known_error": "It usually reads low, and it failed its check on films. For about 55 bulk oxide glasses at room temperature, it gave a median 0.8 of the measured value, and 0.65 to 1.1 for eight in ten. About a quarter of those were measured as diffusivities, which we multiplied by our own heat capacities. For 19 oxide and nitride films the median was 0.8 too, but that range was 0.5 to 1.6, and it predicted the changes between one laboratory's films no better than assuming none. In–Zn and In–Ga–Zn oxides read 0.45 to 0.75, and no oxide of Hf or Zr could be checked. Other temperatures are nearly unchecked, and the cold values can be much lower still, as Si₃N₄'s was at 100 K.", "cautions": ["Some of these results are doubtful; see the notes after them."], "at_300_k_w_per_m_k": 0.847, "along_x_y_and_z_at_300_k_w_per_m_k": [0.869, 0.859, 0.812], "by_temperature_w_per_m_k": {"100 K": 0.463, "150 K": 0.623, "200 K": 0.726, "250 K": 0.796, "300 K": 0.847, "400 K": 0.914, "500 K": 0.956, "600 K": 0.983}, "notes_on_the_results": {"cautions": ["In this cell, some interpolated modes away from Γ are imaginary, and are left out."]}}, "dielectric_response": {"method": "Perturbation theory in r²SCAN+rVV10 by our DFT code, on a shifted 2×2×2 mesh, with the ions' part from the harmonic modes at Γ. One soft mode can dominate that part in a cell.", "known_error": "These weren't themselves checked against measurements. In 356 oxide cells both constants were a median 2% above those of a method in VASP, whose static constant erred by about 25% against measured oxides. That one was 1.6 to 1.8 times too high for five of nine films with much La or Zr, and only 0.4 to 0.6 of the four highest measured constants, those of Nb₂O₅, SrTa₂O₆, LaLuO₃ and a bismuth borate.", "electronic_dielectric_constant": 2.65, "static_dielectric_constant": 9.64, "mean_born_charges_e": {"Ca": 2.37, "O": -1.76, "Si": 3.13}}, "run_times": ["r²SCAN+rVV10 relaxation, perturbation theory with a field and Allen–Feldman sums in our DFT code (99 atoms): 444 s on 16 vCPUs (AMD EPYC)."]}